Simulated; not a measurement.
{"film": "amorphous In–Ga–Zn oxide (In:Ga:Zn = 3:1:1)", "defect": "one added H", "series": "Added H atoms in amorphous In–Ga–Zn oxide (In:Ga:Zn = 3:1:1), from site to site", "method": "Plane-wave PAW DFT in our DFT code, at the one k-point (¼, ¼, ¼) and at the film's own fixed lattice. r²SCAN found the structures, with the middle of a smooth cutoff at 330 eV in the searches and then at 540 eV. HSE06, DD-PBE0 and HISS are single points at those structures, at 510 eV. DD-PBE0 has 1/ε∞ = 0.26 of exact exchange, by the film's calculated ε∞, and HISS is a double range-separated hybrid. An even number of electrons was relaxed without spin, and then tested for a lower magnetic state in r²SCAN, but in the hybrids only at saddles with a narrow gap. \"HSE06, relaxed\" is no single point, but has each structure converged again in HSE06. At each charge DFT relaxed starting structures about the site, and for a full shell that stayed there a learned potential proposed more. The lowest form at the site was taken, which needn't be the lowest in the cell. Where hops were searched, it then settled, step by step, into any lower minimum that it reaches with its electrons kept, either over less than 0.2 eV or, if that minimum is no hop away, by a way no higher than its lowest hop. Values are for the settled form unless they say otherwise. H was searched throughout one sphere, of radius 3.5 Å about an O, so its forms lie at different places. At +1 it's a hydroxyl. At −1 it was searched as H⁻ on metal, and separately as a hydroxyl beside two electrons that metals trap within 4.2 Å of the H, and a level takes the lower of those in each method unless it says otherwise. That second search mostly began by drawing two metals together as the O between them made way. It had no learned potential, hops or settling, so how fast its form arises is unknown, and charge 0 wasn't started from it. A formation energy has the Fermi level at the conduction edge, counts O from ½O₂ and H from ½H₂ at rest, and has Kumagai and Oba's correction for a charge's images. A level (q/q′) is the Fermi level at which those charges tie. Levels are counted from the same method's conduction edge in the perfect cell, with its atoms at rest, so a negative one is in the gap and a positive one in the band. That edge is at Γ, from a 2×2×2 mesh. Electrons that spread over more than a quarter of the atoms are the band's, and give no value. Atoms' shares and charges, lengths and harmonic wavenumbers are r²SCAN's. A free energy adds the ideal gas and three modes for each atom that comes or goes, and no other change in the film's vibrations or edges. To see whether the glass itself had relaxed, each full shell's form was undone, with any missing O put back in the best of up to 25 holes. A form one hop away wasn't, and may include such a gain. It's the end of one of the lowest few hops, and others may end lower. In, Ga and Zn count as bonded to O within 2.65, 2.35 and 2.5 Å, and to H within 2.45, 2.2 and 2.25. A bond to O is broken or made if it passes that by 0.15 Å on both sides. Coordinates are in Å from the O, the vacant site, the H or the middle of two H.", "film's_making": "The film is modelled by 8 cubic, periodic and stoichiometric cells of 168 atoms, with no surface and no hydrogen of their own. A learned potential cooled each from a melt, at 10 K/ps from 1,900 to 700 K, at no pressure. r²SCAN relaxed the cells to zero pressure, though a cube keeps a shear stress of about 1 GPa, and aged them: it put a vacancy (neutral, and +2) or a proton at each O, or a hydride beside each metal atom, relaxed, undid that and relaxed again, and kept any form that was over 0.04 eV lower with no O–O or metal–metal bond. A wider search can still find lower ones. A sputtered or ALD film isn't made so, and its structure may differ.", "known_errors": "At 34 sites r²SCAN's search was repeated with twice the effort and another seed. Of their 60 forms, 49 kept their energy within 0.05 eV. Seven came out lower, by up to 0.4 eV (about 30% of r²SCAN's gap), and four higher, by up to 0.75. Forms in five compositions were relaxed again in cells eight times as large, in r²SCAN at the lower cutoff and with no new search. Some bare vacancies then gave their electrons to the band, and fell by 0.4 to 1.5 eV (30% of r²SCAN's gap or more), so the small cell can hold forms that a film wouldn't. They were all three neutral ones whose filled level lay within 0.3 eV of the conduction edge, three of 13 from there to 0.7, and seven of nine at +1 within 0.6, but none of 13 deeper forms. With electrons kept at the defect, 39 levels moved by 0.05 eV (root mean square; 4% of that gap), and 81 formation energies by 0.06, but 20 others, in which more than five atoms move over 0.5 Å, by 0.18 (15%). At the same structures, 16 r²SCAN levels differed in VASP by 0.04 eV, and 40 formation energies by 0.07 (root mean squares; 3 and 5% of the gap). From each method's conduction edge, 29 levels lay on average 0.57 eV higher in r²SCAN than in the RPA with G₀W₀'s edge, and 0.40 higher in HSE06 (19 and 14% of G₀W₀'s gap). DD-PBE0's and HISS's differed from the RPA's by 2 and 5% of it (root mean squares), though their gaps are 17% wider. Those tests were made before the hydroxyl was searched at −1. With about twice the starts its energy stayed within 0.05 eV at 17 of 24 sites, fell at six, by up to 0.3 eV (about 25% of r²SCAN's gap), and rose at one, by 0.4. A site then also starts from the whole cell's other minima, which lowered about one in eight, by a median of 0.3 eV and up to 1.2. Others may be missed by as much. In cells eight times as large, 20 forms with two electrons trapped beside one H were relaxed again too. Five of the nine whose filled level lay over r²SCAN's conduction edge or within 0.3 eV of it gave them to the band, but none of 11 deeper ones. With their electrons kept, their levels moved by 0.05 eV (root mean square; 3% of r²SCAN's gap). With the hydroxyl, 13 r²SCAN levels differed in VASP by 0.02 eV (2% of the gap), and 11 lay on average 0.57 eV over the RPA's, HSE06's 0.36 over, DD-PBE0's 0.04 under and HISS's 0.06 over (19, 12, 1 and 2% of G₀W₀'s gap). The correction for images puts its whole charge at the H, which by a model of two point charges lowers its level by about 0.02 eV.", "lab_check": "We found no measured thermodynamic level or formation energy of this defect in an amorphous film, so those and their trends with composition are unchecked. r²SCAN and HSE06 make H a shallow donor in crystalline ZnO, In₂O₃ and β-Ga₂O₃, as H or muonium is observed to be, while DD-PBE0 and HISS put its (+1/−1) level 0.3 eV under β-Ga₂O₃'s conduction edge. In dense amorphous InGaZnO₄ each method makes the lowest H⁺ stabler than the lowest H⁻ up to the conduction edge, in all eight cells, and in HSE06 no neutral atom was stable at any of 58 sites, as measured carriers and muons imply. A hydroxyl beside two trapped electrons, which was searched after that check, is stabler than the cell's lowest H⁺ at the edge in one of them in DD-PBE0 and HISS, and in none in r²SCAN or HSE06. With no bar set, H⁻'s filled level there (at the 50 or so sites where it stood out from the valence band) was on average 27% shallower in HSE06 than a measured state that grows with H but may be OH's, and 3 to 6% deeper in HISS and DD-PBE0. Five of hydrogen's harmonic wavenumbers in crystalline ZnO and In₂O₃ were 5.3% from measured ones in r²SCAN (root mean square, with the stretches' anharmonicity taken out), which just misses our bar of 5%. HSE06's gap of amorphous InGaZnO₄ is 21% under measured ones, and DD-PBE0's and HISS's are 8 to 9% over.", "cell": {"atoms": "In42 Ga14 Zn14 O98", "side_Å": 12.91, "film's_density_g/cm³": 6.27}, "site": "cell 7, site 151, an O that was chosen at random, apart from its cell's others", "cell's_gap_eV": {"r²SCAN": 1.14, "HSE06": 2.19, "DD-PBE0": 2.97, "HISS": 3.07, "HSE06, relaxed": 2.24}, "calculated_static_permittivity_in_the_correction": 13.9, "charges": [{"charge": "+1", "starting_structures": "55, of which 12 went to another place or bonding", "hydrogen_is": "a hydroxyl", "hydrogen": [{"nearest_O_Å": 0.991, "next_O_Å": 1.72, "between_those_O_Å": 2.51, "nearest_O's_metals": "In at 2.10 Å (6 O), In at 2.11 Å (5 O), In at 2.25 Å (6 O)", "Bader_charge_e": 0.62}], "from_the_chosen_site_Å": 3.33, "film's_change": {"furthest_move": "O by 0.85 Å", "move_over_0.5_Å": "3 O and 1 In", "bonds_broken": "3 In–O, 3 Ga–O and 1 Zn–O", "bonds_made": "3 In–O and 1 Zn–O"}, "atoms_within_3.5_Å_xyz": "H 0.00 0.00 0.00; O 0.32 -0.35 -0.87; O 0.20 -0.50 1.63; In 0.44 -2.26 0.31; In 1.66 1.09 -1.61; O -1.67 -2.00 -0.44; In -1.15 -0.96 -2.25; O 2.44 1.28 0.33; O 0.08 2.66 -1.05; In 1.54 1.12 2.17; In -1.22 -0.06 3.08; O -1.25 1.09 -3.02; O 0.24 2.78 2.06", "H's_wavenumbers_cm⁻¹": [3220, 1126, 828], "formation_energy_eV": {"r²SCAN": -1.3, "HSE06": -1.17, "DD-PBE0": -0.85, "HISS": -0.94, "HSE06, relaxed": -1.13}, "of_which_the_images'_correction_in_r²SCAN_eV": 0.05}, {"charge": "0", "searched_without": "any start from the hydroxyl beside trapped electrons, which with one electron may be a form too, and the lowest", "starting_structures": "2, of which 2 gave electrons to the conduction band", "no_form": "r²SCAN found none here, and the hybrids weren't tried."}, {"charge": "−1", "searched_as": "H⁻ on metal", "starting_structures": "45, of which 2 went to another place or bonding and 11 gave electrons to the conduction band", "hydrogen_is": "H on metal", "hydrogen": [{"nearest_O_Å": 2.571, "its_metals": "In at 1.83 Å (5 O), In at 2.29 Å (5 O)", "Bader_charge_e": -0.45}], "from_the_chosen_site_Å": 3.0, "film's_change": {"furthest_move": "O by 0.64 Å", "move_over_0.5_Å": "1 O", "bonds_broken": "1 In–O", "bonds_made": "1 Ga–O"}, "atoms_within_3.5_Å_xyz": "H 0.00 0.00 0.00; In -0.86 0.82 1.39; In -0.43 1.31 -1.82; O -2.20 1.27 -0.42; O 0.91 2.34 -0.57; O -0.03 -2.58 -0.13; In 1.42 -1.78 -1.42; O 0.61 -0.25 -2.65; O 1.46 1.23 2.18; O 2.83 -0.36 -0.63; O -0.61 -0.66 2.81; In 2.60 1.44 0.42; O -2.42 -1.59 0.80; Ga -1.78 -2.58 -0.62; In 1.39 -0.82 3.06", "H's_wavenumbers_cm⁻¹": [1387, 820, 707], "highest_filled_Kohn–Sham_level_with_over_8%_on_H,_where_near_or_over_the_valence_edge_eV": {"r²SCAN": -0.97, "HSE06": -1.82, "DD-PBE0": -2.59, "HISS": -2.64, "HSE06, relaxed": -1.9}, "formation_energy_eV": {"r²SCAN": 1.48, "HSE06": 1.32, "DD-PBE0": 0.97, "HISS": 0.88, "HSE06, relaxed": 1.28}, "of_which_the_images'_correction_in_r²SCAN_eV": 0.09, "to_add_for_a_free_energy_eV": {"for its H, against 0.05 bar of H₂": {"100 °C": 0.3, "250 °C": 0.42}}}, {"charge": "−1", "searched_as": "a hydroxyl beside two trapped electrons", "starting_structures": "95, of which 60 gave electrons to the conduction band, 13 went to another place or bonding and 4 trapped their charge elsewhere in the film", "hydrogen_is": "a hydroxyl", "hydrogen": [{"nearest_O_Å": 0.981, "next_O_Å": 2.07, "between_those_O_Å": 3.02, "nearest_O's_metals": "Zn at 2.10 Å (3 O), In at 2.30 Å (6 O), In at 2.36 Å (6 O)", "Bader_charge_e": 0.59}], "trapped_electrons": {"of_the_highest_filled_level": "Ga with 3 O has 24% (and gains 0.70 e), Zn with 3 O has 21% (and gains 0.42 e)", "closest_of_those_metals": "Ga–Zn at 2.43 Å, against 3.06 in the perfect film"}, "from_the_chosen_site_Å": 3.35, "film's_change": {"furthest_move": "O by 1.50 Å", "move_over_0.5_Å": "4 O, 2 Zn, 1 In and 1 Ga", "bonds_broken": "3 Ga–O and 3 Zn–O", "bonds_made": "3 In–O, 1 Ga–O and 2 Zn–O"}, "atoms_within_3.5_Å_xyz": "H 0.00 0.00 0.00; O -0.82 0.05 0.53; O 1.58 -0.68 -1.14; O -0.28 -2.44 -0.74; In 0.07 -0.33 2.61; O 1.79 -0.99 1.68; Zn -1.87 1.82 0.95; In 0.20 -1.31 -2.52; In -2.06 -1.95 0.30; In 1.82 -2.44 0.01; O 1.44 2.40 -1.42; O -0.98 -2.18 2.23; O 1.50 2.42 1.65; In -0.57 2.60 -2.09; O 0.14 0.75 -3.35; In 2.89 0.75 -1.71; O -1.06 3.28 -0.05", "H's_wavenumbers_cm⁻¹": [3447, 937, 856], "trapped_electrons'_Kohn–Sham_level_eV": {"r²SCAN": -0.19, "HSE06": -0.74, "DD-PBE0": -1.47, "HISS": -1.27, "HSE06, relaxed": -0.85}, "formation_energy_eV": {"r²SCAN": 1.08, "HSE06": 0.95, "DD-PBE0": 0.61, "HISS": 0.63, "HSE06, relaxed": 0.89}, "of_which_the_images'_correction_in_r²SCAN_eV": 0.11, "relaxed_at_+1,_in_r²SCAN_at_the_lower_cutoff": {"over_the_form_given_at_+1_eV": 0.83, "film's_furthest_atom_from_its_first_place_Å": 0.86}}], "level_(+1/−1)_from_the_conduction_edge_eV": {"r²SCAN": 1.19, "HSE06": 1.06, "DD-PBE0": 0.73, "HISS": 0.78, "HSE06, relaxed": 1.01}, "that_level_with_each_form_at_−1_eV": {"searched as H⁻ on metal": {"r²SCAN": 1.39, "HSE06": 1.25, "DD-PBE0": 0.91, "HISS": 0.91, "HSE06, relaxed": 1.2}, "searched as a hydroxyl beside two trapped electrons": {"r²SCAN": 1.19, "HSE06": 1.06, "DD-PBE0": 0.73, "HISS": 0.78, "HSE06, relaxed": 1.01}}, "stable_charge_at_the_conduction_edge,_before_any_hop": {"r²SCAN": "+1", "HSE06": "+1", "DD-PBE0": "+1", "HISS": "+1", "HSE06, relaxed": "+1"}, "those_methods_agree_on_it": true, "notes": ["At charge +1, the film doesn't go back once the defect is undone, but in r²SCAN stays 0.10 eV over where it began.", "In the second form at −1, in r²SCAN, the highest filled level lies over the conduction edge or within 0.3 eV of it, so in a larger cell the band may take its electrons.", "In the second form at −1, a start whose charge was trapped further off, and so doesn't count as this defect's, lay 0.5 eV lower in the search.", "In the second form at −1, the film doesn't go back once the defect is undone, but in r²SCAN stays 0.11 eV over where it began."], "note_on_the_runs": "A run of rough relaxations has up to four, with the time of all and the steps of the longest.", "run_times": ["rough r²SCAN relaxations of a search, in our DFT code, 32 runs (168 to 169 atoms): 50 to 543 s each on 8 vCPUs (AMD EPYC).", "relaxations with a learned potential, and not DFT, 2 runs (169 atoms): 6 to 7 s each on one shared H100.", "r²SCAN relaxation and single point, in our DFT code, 5 runs (168 to 169 atoms): 154 to 294 s each on 8 vCPUs (AMD EPYC).", "single points in HSE06, DD-PBE0, HISS, with the search for lower states, in our DFT code, 3 runs (168 to 169 atoms): 40 to 55 s each on one H200.", "HSE06 relaxation and single point, in our DFT code, 3 runs (168 to 169 atoms): 22 to 31 s each on one H200.", "r²SCAN force constants by finite differences, in our DFT code, 3 runs (169 atoms): 288 to 517 s each on 8 vCPUs (AMD EPYC).", "the molecule H₂ in each method, in our DFT code (2 atoms): 46 s on one H200.", "rough r²SCAN relaxations of a search, in our DFT code, 26 runs (168 to 169 atoms): 146 to 2,827 s each on 4 vCPUs (AMD EPYC, Intel Xeon).", "single points in HSE06, DD-PBE0, HISS, with the search for lower states, in our DFT code (169 atoms): 2,143 s on 16 vCPUs (Intel Xeon).", "HSE06 relaxation and single point, in our DFT code (169 atoms): 414 s on 16 vCPUs (AMD EPYC).", "r²SCAN relaxation and single point, in our DFT code (168 atoms): 13 s on one H200.", "single points in r²SCAN, HSE06, DD-PBE0, HISS, with the search for lower states, in our DFT code (168 atoms): 127 s on one H200.", "single points in HSE06, with the search for lower states, in our DFT code (168 atoms): 43 s on one H200."]}